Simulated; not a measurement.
{"what": "Modifying a surface, as before an etch: added H, on bare Pd(111)", "coverage": "9 H atoms in the cell, which is 11.4 per nm², or 3/4 for each (1×1) cell of the unreconstructed face", "series": "The coverage changes, through 1, 3, 4, 6, 9, 12 and 18 in the cell.", "method": "Plane-wave PAW DFT in our DFT code, with a smooth cutoff centred on 570 eV, a shifted 4×4 mesh, a dipole correction, and Gaussian smearing of 0.2 eV, extrapolated to zero. Slabs and gases were relaxed in r²SCAN+rVV10. RPBE and rev-vdW-DF2 are single points on the r²SCAN+rVV10 structures and lattice, and of those only rev-vdW-DF2 has dispersion. The cell keeps the untreated lattice, so a modified layer can be strained. Energies have no zero-point, thermal or spin–orbit terms, and none is a barrier. Each slab's energy had a search for lower electronic states, spin-polarised ones included. Each gas is the lowest of a few shapes, in each functional's own lowest spin, which needn't be the measured ground state.", "starting_surface": "Pd₆₀, over 78.6 Å². The slab was cut from the bulk crystal, with 5 atomic layers. The lowest 2 are held at the bulk's places.", "search": "Basin hopping with short anneals, on the learned potentials PET-MAD-XS and PET-MAD-S (1.6), which have no spin, tried 11,726 structures, with the added atoms on the surface, in its bonds and beneath it. The lowest structures with other added elements were also tried here, first on a learned potential. The surface's own atoms could move, but none was added or lost. A structure didn't count if a molecule had come off (but for a hydride that hydrogen bonds hold), if two like added atoms had bonded, if one lay among the held atoms, or if it stood over 6 Å above the starting top. DFT calculated 16 of them and relaxed 4, with PET-MAD-S choosing the optimiser's steps. The lowest in this cell needn't be the real surface's form, nor one that it can reach.", "known_errors": "This kind's check against measurements passed for structures, and missed for energies and levels. In r²SCAN+rVV10, 25 bond lengths of adatoms on metals, Si and Ge were off by a mean 1.3% (0.03 Å), and the commonest site was right in all 30 layers, though for I on Ni(100) the lowest structure was a rebuilt one, and not the measured overlayer. It overbound H, O, Cl and I on metals by a mean 12% of the bond to the free atom (0.41 eV in 14 cases, against a mark of 8%), and by 28% in the four with a halogen. On those 14, rev-vdW-DF2 erred by 12% and RPBE by 5%. They take the lowest calculated coverage, which can be below the measured one. In r²SCAN+rVV10, eight changes of a work function, ionisation energy or electron affinity were off by a mean 38% (0.51 eV, against a mark of 25%), and 11 of 12 measured signs were right. The largest error was 87% (2.6 eV), for O on diamond, where the search found a rebuilt layer that the real surface needn't have. Against nine measured enthalpies of reactions among main-group gases, the bare electronic energies were off by a mean 2% (0.16 eV) in r²SCAN+rVV10, 8% in RPBE, 5% in rev-vdW-DF2 and 2% in HSE06. Against four of tungsten's fluorides, which also lack spin–orbit coupling, r²SCAN+rVV10 overbound by a mean 7% (0.9 eV). Removal energies haven't been checked against measurements, and aren't etch rates. They can jump by several eV between coverages, with how well the hole heals. Of about 1,600 whose remaining atoms another calculation also reached, a fifth were over 10% lower with the rest in its lowest known form. RPBE's removal energies can be far below the others'. In one test each on Si, TiN and HfO₂, relaxing the slabs in RPBE at its own volume raised them by 1, 5 and 19% (up to 0.65 eV), which closed under a fifth of that difference. A second search, twice as hard and from another seed, ended over 0.05 eV a cell above or below the first in 3 of 78 plain overlayers, and in 33 of 76 rebuilt layers. Those 33 differed by a median 3% of the mean reaction energy (0.04 eV), and four by over 10%. On the same structures and one k-point, VASP differed from our DFT code by a mean 0.7% in both 173 reaction energies (0.01 eV) and 100 removal energies (0.03 eV).", "doubts": ["Some of these results are doubtful; see the notes after them."], "lowest_structure_in_r²SCAN+rVV10": "The added atoms lie on the surface, and break none of its back bonds.", "reaction_energies_eV (negative is downhill)": [{"reaction": "1/2 H₂(g) → H(surface)", "mean_from_the_starting_surface": {"r²SCAN+rVV10": -0.59, "RPBE": -0.32, "rev-vdW-DF2": -0.5}, "methods_on_its_sign": "they agree", "mean_from_6_to_9_in_the_cell": {"r²SCAN+rVV10": -0.55, "RPBE": -0.28, "rev-vdW-DF2": -0.46}}, {"reaction": "H(g) → H(surface)", "mean_from_the_starting_surface": {"r²SCAN+rVV10": -2.92, "RPBE": -2.61, "rev-vdW-DF2": -2.93}, "methods_on_its_sign": "they agree"}], "taking_off_an_atom": {"about": "The energy to take one atom of the surface into the gas, alone or with ligands from within 5 Å. PET-MAD-S ranked up to 12 unlike atoms that have enough within that reach, mostly with only their own and the nearest others, and DFT relaxed what the easiest of those left behind. That had no further search, so each value is an upper bound on its reaction's energy in this cell. A lone atom was taken from a modified site. Bonds and moves are net changes, since a like atom can drop into the hole. Only these products were tried.", "from_this_surface": [{"leaves_as": "Pd(g)", "its_unpaired_electrons_in_r²SCAN+rVV10": 0, "energy_eV": {"r²SCAN+rVV10": 5.6, "RPBE": 3.9, "rev-vdW-DF2": 5.06}, "methods_on_the_sign": "they agree", "bonds_cut": {"Pd–Pd": 9, "Pd–H": 2}, "atoms_tried": 2, "largest_move_of_the_rest_Å": 0.17, "doubts": ["Some of these results are doubtful; see the notes after them."], "notes_on_the_results": {"doubts": ["It's magnetic in r²SCAN+rVV10 (18.5 μB over all atoms) but hardly or not at all in RPBE, so that may be r²SCAN's known excess of magnetism.", "In r²SCAN+rVV10 the program warned of: unconfirmed state.", "In RPBE the program warned of: unconfirmed state.", "In rev-vdW-DF2 the program warned of: unconfirmed state."]}}], "from_the_starting_surface": [{"leaves_as": "Pd(g)", "its_unpaired_electrons_in_r²SCAN+rVV10": 0, "energy_eV": {"r²SCAN+rVV10": 5.48, "RPBE": 3.9, "rev-vdW-DF2": 4.99}, "methods_on_the_sign": "they agree", "bonds_cut": {"Pd–Pd": 9}, "atoms_tried": 1, "largest_move_of_the_rest_Å": 0.06, "doubts": ["Some of these results are doubtful; see the notes after them."], "notes_on_the_results": {"doubts": ["It's magnetic in r²SCAN+rVV10 (23.8 μB over all atoms) but hardly or not at all in RPBE, so that may be r²SCAN's known excess of magnetism.", "In r²SCAN+rVV10 the program warned of: unconfirmed state.", "In RPBE the program warned of: unconfirmed state.", "In rev-vdW-DF2 the program warned of: unconfirmed state."]}}]}, "the_modified_layer": {"about": "All in r²SCAN+rVV10, as means over each group. For the surface's own atoms, two numbers are the values before and after the modification. Bonds are judged by distance. A back bond joins two of the starting surface's atoms, other than H and terminal groups, and counts as broken once it's 25% longer or another atom has gone into it. ICOHP (more negative for a stronger covalent bond, and not a bond energy) and the bond order ICOBI come from our DFT code's own, still provisional projection, and compare only between bonds of the same elements. Bader's charges are left out where their basins are in doubt. Löwdin's depend on the projection, and show only trends.", "added_atoms": [{"atoms": "9 H, bonded to 3 Pd, in an fcc hollow", "height_over_those_Å": 0.82, "Bader_charge_e": -0.09, "Löwdin_charge_e": -0.14, "H–Pd": {"length_Å": 1.793, "ICOHP_eV": -1.68, "ICOBI": 0.24}}], "lowest_and_highest_added_atom_over_the_starting_top_Å": [0.86, 0.88], "mean_distance_to_the_nearest_like_added_atom_Å": {"H": 2.72}, "the_surface's_atoms": [{"atoms": "9 Pd, bonded to 2 H of the added atoms", "rise_Å": 0.04, "Bader_charge_e": [-0.04, 0.05], "change_of_Löwdin_charge_e": 0.13, "size_of_the_Hirshfeld_moment_μB": [0.35, 0.07], "back_bonds_an_atom": {"before": 9.0, "kept": 9.0}, "kept_back_bonds": {"to": "Pd", "length_Å": [2.754, 2.759], "ICOHP_eV": [-0.91, -0.77], "ICOBI": [0.171, 0.137]}}, {"atoms": "3 Pd, bonded to 3 H of the added atoms", "rise_Å": 0.07, "Bader_charge_e": [-0.04, 0.1], "change_of_Löwdin_charge_e": 0.19, "size_of_the_Hirshfeld_moment_μB": [0.35, 0.04], "back_bonds_an_atom": {"before": 9.0, "kept": 9.0}, "kept_back_bonds": {"to": "Pd", "length_Å": [2.754, 2.775], "ICOHP_eV": [-0.91, -0.7], "ICOBI": [0.171, 0.129]}}], "broken_back_bonds_in_the_cell": 0, "the_cell's_net_and_summed_absolute_moments_μB": {"before": [24.22, 24.2], "after": [18.87, 18.9], "note": "9.5 of that last sum lies on the held atoms at the slab's back, and not in the modified layer."}}, "levels_eV": {"work_function_before_and_after": {"r²SCAN+rVV10": [5.26, 5.47], "RPBE": [5.03, 5.19], "rev-vdW-DF2": [5.5, 5.59]}, "its_change": {"r²SCAN+rVV10": 0.21, "RPBE": 0.16, "rev-vdW-DF2": 0.09}}, "other_structures": {"others_that_r²SCAN+rVV10_relaxed_to_within_0.01_to_0.2_eV_a_cell": 2, "some_with_other_sites_or_bonds (which needn't be the next lowest)": [{"r²SCAN+rVV10_energy_above_this_one_eV_a_cell": 0.37, "added_atoms": "8 H bonded to 3 Pd, in an fcc hollow; 1 H bonded to 6 Pd, with at least one of those over 0.6 Å above it. Broken bonds of the surface's own: 0."}]}, "structure": {"about": "Relaxed in r²SCAN+rVV10, in Cartesian Å, and without its 36 deepest atoms.", "cell": [[9.529, 0.0, 0.0], [-4.765, 8.253, 0.0], [0.0, 0.0, 28.0]], "added": ["H 0.00 2.75 11.86", "H 0.01 5.54 11.85", "H 2.41 4.16 11.85", "H 4.78 8.22 11.85", "H 7.11 1.37 11.85", "H 2.41 1.35 11.85", "H 7.11 4.14 11.85", "H 4.77 5.50 11.84", "H 4.77 0.00 11.84"], "others": ["Pd 8.73 1.37 11.05", "Pd 1.60 2.75 11.05", "Pd -0.80 4.14 11.05", "Pd 1.60 5.53 11.03", "Pd 6.33 2.75 11.03", "Pd -3.16 8.23 11.03", "Pd 3.96 6.88 11.02", "Pd -3.17 5.52 11.02", "Pd 3.98 1.39 11.02", "Pd -0.81 6.88 11.02", "Pd 1.60 8.24 11.02", "Pd 3.98 4.12 11.02", "Pd -1.59 2.75 8.74", "Pd 0.80 1.38 8.74", "Pd 0.80 4.13 8.74", "Pd 7.95 0.01 8.74", "Pd -1.58 5.50 8.74", "Pd 3.17 2.75 8.74", "Pd 0.80 6.88 8.73", "Pd -3.97 6.88 8.73", "Pd 3.18 0.00 8.73", "Pd 3.18 5.50 8.73", "Pd 5.56 4.13 8.73", "Pd 5.56 1.38 8.73"]}, "notes_on_the_results": {"doubts": ["It's magnetic in r²SCAN+rVV10 (18.9 μB over all atoms) but hardly or not at all in RPBE, so that may be r²SCAN's known excess of magnetism.", "Of the starting surface: It's magnetic in r²SCAN+rVV10 (24.2 μB over all atoms) but hardly or not at all in RPBE, so that may be r²SCAN's known excess of magnetism."]}, "run_times": ["r²SCAN+rVV10 relaxation of the starting surface in our DFT code, with other functionals' single points (60 atoms): 1,795 s on 16 vCPUs (AMD EPYC).", "r²SCAN+rVV10 relaxations of a gas in our DFT code, with other functionals' single points, 3 runs (1 to 2 atoms): 29 to 261 s each on 8 vCPUs (AMD EPYC).", "relaxations with the treatment undone, on the learned potential PET-MAD-S (1.6): 20 s on 32 vCPUs (AMD EPYC).", "r²SCAN+rVV10 relaxations of the surfaces that products leave behind, in our DFT code, with other functionals' single points, 2 runs (59 to 68 atoms): 1,076 to 1,105 s each on 32 vCPUs (AMD EPYC).", "basin hopping on the learned potentials PET-MAD-XS and PET-MAD-S (1.6), 2 runs (69 atoms): 964 to 1,017 s each on 16 vCPUs (AMD EPYC).", "r²SCAN+rVV10 relaxations of a coverage's candidates in our DFT code, with other functionals' single points (69 atoms): 3,089 s on 32 vCPUs (AMD EPYC).", "relaxations with a learned potential, and not DFT (69 atoms): 2 s on one shared H100."]}